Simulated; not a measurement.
{"formula": "RhPt6Al", "space_group": "P4/mmm", "property": "optical response and colour of a metal", "method": {"name": "r²SCAN", "program": "dft", "known_error": "In our tests on 21 metals, its reflectance near 633 nm missed the measured one by 4 percentage points in the median, but by 19 to 28 in copper, TiN and AuAl₂, and in an earlier test by 38 in VN."}, "notes": ["The spectrum is that of independent particles, without local fields or spin–orbit coupling. The free electrons' damping isn't calculated, but taken as 0.1 eV. The transitions between bands are smeared by 0.1 eV, and their lifetimes, which would smooth peaks and dips, are left out.", "A reflectance is a flat surface's at normal incidence, and the colour is that of its mirror reflection in daylight. They and ε are means over polarisations. The film is free-standing and has that mean ε, and the sunlight is AM1.5G. The sphere is far smaller than the wavelength, and a value for a range is a mean over photon energy.", "These are the figures of the magnetic order that is given, and can change much with that order. The plasma energy and colour can be far off if the moments are false.", "The lowest plasmon is taken as the first energy at which ε₁ rises through zero with an ε₂ under 2, or under 5 if that zero is sharp.", "The remaining notes are on the crystal's structure and ground state.", "The magnetic orders were compared without spin–orbit coupling, which is strong on Rh, and can change which is lowest.", "r²SCAN can give a metal moments that are too large, or that the real one lacks, and can choose the wrong order."], "caution": "The crystal's structure or ground state is in some doubt; see the notes after the results.", "structure": {"cell": {"a": 3.908, "c": 7.802}, "sites": [["Rh", "1a", 0, 0, 0], ["Pt", "1c", 0.5, 0.5, 0], ["Pt", "1d", 0.5, 0.5, 0.5], ["Pt", "4i", 0, 0.5, 0.2536], ["Al", "1b", 0, 0, 0.5]], "relaxed_in": "r²SCAN", "starting_structure": "a calculated one from the Alexandria database"}, "values": {"unscreened_plasma_energy_of_free_electrons_eV": 5.13, "least_unscreened_plasma_energy_over_polarisations_eV": 4.55, "polarisation_of_plasmon_and_onset": "across c", "lowest_plasmon_eV": null, "interband_onset_eV": null, "reflectance_percent": {"450 nm": 63, "550 nm": 67, "633 nm": 67, "650 nm": 68}, "permittivity_at_633_nm": {"ε1": -11, "ε2": 27}, "interband_ε2": {"0.5 eV": 114, "0.75 eV": 68, "1 eV": 49, "1.25 eV": 42, "1.5 eV": 37, "2 eV": 27, "3 eV": 14, "5 eV": 5.3}, "plasmonic_quality_−ε1/ε2_at_633_nm": 0.4, "colour_CIELAB": {"L*": 86, "a*": -1, "b*": 3, "C*": 3}, "sunlight_absorbed_by_an_opaque_piece_percent": 29, "daylight_through_a_10_nm_film_percent": 16, "width_of_hyperbolic_range_eV": 0.0, "absorption_of_a_small_sphere_in_water_um2_per_um3": {"400 to 700 nm": 13, "700 to 1350 nm": 3.2}, "mean_interband_ε2_from_800_to_2500_nm": 57}, "ground_state": {"method": "r²SCAN", "program": "dft", "energy_above_hull_meV_per_atom": 38, "magnetic_order": "ferromagnetic", "kind_of_order_is_decided_in_this_method": false}, "notes_on_the_results": {"notes": ["The free electrons' plasma energy is 5.13 eV (5.4 across c and 4.6 along c). The plasmon is given for light polarised across c, where the crystal conducts best. That polarisation's ε₁ first rises through zero at 5.97 eV, but with an ε₂ of 4.3 that is too damped to count as a plasmon. With such a loss a zero counts only if its width is under a fifth of its energy, and this one's width is 3.20 eV. That polarisation has no plasmon up to 24 eV.", "For light polarised across c, the ε₂ of the transitions between bands is already over 1 at 0.3 eV, the lowest energy that is looked at, so no onset is given.", "At 633 nm, depending on the polarisation, it reflects 68% across c and 65% along c, a contrast of 3 points.", "The absorption of a small sphere of it in water has no strong, clear peak between 0.5 and 5 eV, but rises to 94 μm² per μm³ by 5 eV. The sphere's plasmon needs ε₁ near −3.5 and a small ε₂.", "From 5.98 eV to 6.08 eV, ε₁ is negative for one polarisation and positive for another. But to count as hyperbolic it has to be larger in size than ε₂ in both, and no such range is 0.05 eV wide. Within that stretch it comes nearest at 6.04 eV, where ε is 0.17 + 4.3i across c and −0.18 + 3.9i along c.", "The remaining notes are on the crystal's structure and ground state.", "The magnetic order is undecided, since the lowest states are too close to rank with confidence."]}, "run_times": {"this_property": ["r²SCAN single point with independent-particle optics (8 atoms, 800 k-points, 400-point k-mesh for the optics, 139 bands, k·p interpolation between the k-points, spin-polarised): 3.0 min on 4 vCPUs (AMD EPYC)."]}}